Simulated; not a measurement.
{"formula": "V3Se4", "space_group": "C2/m", "property": "vacancy", "of": {"defect": "Se vacancy", "site": ["Se", "4i", 0.1146, 0, 0.4479], "charge": 0}, "method": {"name": "r²SCAN supercell, relaxed in a fixed cell", "program": "dft", "known_error": "In 25 pure metals the vacancy's energy was 0.3 eV from the measured one on average and up to 1.1 eV off; no alloy or metallic compound was checked, and of magnetic compounds only two oxides, whose O vacancies were 0.3 and 0.9 eV too high."}, "notes": ["It is in an antiferromagnetic supercell of 56 atoms that repeats every 9.7 Å.", "In the compound the chemical potential of Se is at most its element's, and wherever it is lower, the vacancy costs less by as much.", "An element's sites are numbered in the order in which the structure lists them.", "The remaining notes are on the crystal's structure and ground state.", "r²SCAN can give a metal moments that are too large, or that the real one lacks, and can choose the wrong order.", "r²SCAN's large moments on V made several metals' volumes over 5% too large in our tests."], "caution": "The crystal's structure or ground state is in some doubt; see the notes after the results.", "structure": {"cell": {"a": 13.303, "b": 3.601, "c": 6.352, "beta": 116.88}, "sites": [["V", "2a", 0, 0, 0], ["V", "4i", 0.2571, 0, 0.2914], ["Se", "4i", 0.1146, 0, 0.4479], ["Se", "4i", 0.3647, 0, 0.0257]], "relaxed_in": "r²SCAN", "starting_structure": "a measured one from the Crystallography Open Database"}, "values": {"formation_energy_with_its_atom_put_in_its_element_eV": 3.39, "the_same_with_no_atom_moved_eV": 3.56, "element_as": "trigonal Se (space group P3_121)", "change_of_net_moment_muB": 1.8}, "ground_state": {"method": "r²SCAN", "program": "dft", "energy_above_hull_meV_per_atom": 0, "magnetic_order": "antiferromagnetic"}, "notes_on_the_results": {"notes": ["Of the sites that DFT relaxed, the cheapest is Se1.", "Relaxing moves the nearest atoms: 4 V by 0.11 Å outwards on average.", "A learned potential (PET-OMat) gave DFT its first guesses, and found no other low minimum by pushing the atoms around this vacancy. Also relaxed: Se2, 0.13 eV higher (its largest move is V's 0.17 Å).", "The remaining notes are on the crystal's structure and ground state.", "Its volume ends 6% larger than in the measured structure from which it began, which is beyond the usual error.", "In its magnetic order, a distortion strains the crystal by up to 1.1% and shifts atoms by up to 0.04 Å, which is averaged out in the structure that is given.", "The ground state's bands, in r²SCAN, touch or overlap only slightly, and that functional can close a real gap."]}, "run_times": {"this_property": ["The learned potential PET-OMat, relaxations of a supercell with a vacancy (55 atoms, 2 defect positions): 56 s on 16 vCPUs (Intel Xeon).", "r²SCAN relaxation in a fixed cell, 3 runs (18 k-points, spin-polarised): from 3.2 min (56 atoms, 4 steps) to 3.9 min (55 atoms, 5 steps) on 16 vCPUs (AMD EPYC), summing to 11 min.", "r²SCAN single point, 4 runs (spin-polarised): from 27 s (14 atoms, 72 k-points) to 1.9 min (55 atoms, 18 k-points) on 16 vCPUs (AMD EPYC), summing to 4.9 min.", "r²SCAN single point, 2 runs (55 atoms, 150 k-points, spin-polarised): 5.2 to 7.1 min each on 32 vCPUs (AMD EPYC).", "Together these used 11 vCPU-hours.", "Its runs, timed or not, include those on the perfect crystal, but not any shared ones behind its element's energy."]}}